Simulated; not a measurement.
{"material": "Al0.75Sc0.25N with Lu on 4.17% of the cation sites, stress-free", "wanted": "its permittivity, stiffness and piezoelectric constants", "series": ["Wurtzites with 2 Lu on cation sites, in a cell of 48 formula units, stress-free: the host changes", "Al0.75Sc0.25N with 2 X on cation sites, in a cell of 48 formula units, stress-free: the element X changes", "Al0.75Sc0.25N with n Lu on cation sites, in a cell of 48 formula units, stress-free: the number n changes"], "method": "Plane-wave PAW DFT in our DFT code, at 0 K, in a neutral periodic cell of 48 formula units, Al34Sc12Lu2N48, with a smooth cutoff centred at 570 eV (510 in HSE06). Structures were searched with the learned potential PET-MAD, and relaxed on the forces of r²SCAN+rVV10. The cations are in one fixed quasi-random arrangement. The cell's a and c are relaxed, and it keeps its hexagonal shape. Values in r²SCAN, PBEsol, LDA and HSE06 are each relaxed again in that functional, on its own lattice. Gaps are between the last filled and the first empty level on four k-points that include Γ, after a search for lower electronic states. Optical permittivities and Born charges are by perturbation theory, on k-points that our DFT code refines. The ions' harmonic response, the stiffness and the Berry phases are by finite differences on the k-point (¼, ¼, ¼), and in HSE06 on those four points.", "definitions": "Permittivities are relative and at fixed strain, stiffnesses are at fixed field, and piezoelectric constants are the proper ones. All are those of one domain, with no part from moving walls, hopping defects or a change of phase. Axis 3 is c, from a cation to the anion that it bonds along c, and the tensors are averaged about it. d33f = e33/C33 and e31f = e31 − e33·C13/C33 are a clamped film's, kt² = e33²/(e33² + ε₀·ε33·C33), and the sound speed is the longitudinal one at open circuit. The effective polar frequency is that at which one vibration with all the Born charges' strength would give the ions' part of the permittivity. The shifts are means along axis 3, for a field or a strain along it, and linearity is tested only there. Coordinations are Hoppe's effective ones.", "known_errors": ["Mean errors of r²SCAN+rVV10 against measurements at room temperature, with marks that were set beforehand: undoped wurtzites' stiffness, 5% on 15 values (mark 10%); undoped wurtzites' piezoelectric constants, 17% on 6 values (mark 20%); undoped wurtzites' static permittivity, 8% on 5 values (mark 15%); AlScN's stiffness, 5% on 14 values (mark 10%) and 8% on 6 changes with doping (mark 50%); AlScN's piezoelectric constants e, 10% on 11 values (mark 20%) and 22% on 2 changes with doping (mark 50%); AlScN's piezoelectric constants d, 13% on 7 values (mark 30%); d33 in wurtzite alloys other than AlScN, 57% on 4 values (mark 30%), which misses; their gain in d33, 37% on 6 changes with doping (mark 50%); AlN alloys' coupling, 36% on 7 values (mark 30%) and 65% on 2 changes with doping (mark 50%), which misses; AlN alloys' sound speed, 6% on 5 values (mark 7%) and 20% on 3 changes with doping (mark 50%); AlN alloys' static permittivity, 19% on 8 values (mark 20%); wurtzites' optical permittivity, 12% on 11 values (mark 10%) and 37% on 5 changes with doping (mark 50%), which misses.", "For AlN and its alloys alone, the sizes were off by these amounts: static permittivity −35 to +15% (9 values); constants e −13 to +24% (14 values); constants d −22 to +28% (9 values); coupling −4 to +94% (7 values); stiffness −16 to +14% (19 values); optical permittivity −6 to −3% (3 values).", "Most alloys' measured values are films' or resonators', and laboratories differ by up to about half, so that error may not all be the method's. Strained films, GaN's piezoelectric constants and hosts other than AlN, GaN and ZnO weren't checked against measurements.", "Against denser k-meshes, in three alloys, the semilocal permittivities, stiffnesses and e33 moved by 0.2% at most, and the shears' e by under 2%.", "In 8 polar cells VASP, along our DFT code's patterns of shifts, differed on average by 12.6% in the ions' part of ε33, 1.2% in e33 and 0.3% in C33.", "In 12 nitride alloys, the standard deviation between two or three quasi-random arrangements was 0 to 8% in e33, 1 to 12% in d33f and 0 to 5% in ε33."], "phases": {"wurtzite": {"static_permittivity_33": {"r²SCAN+rVV10": 12.31, "r²SCAN": 12.33, "PBEsol": 13.18, "LDA": 12.96, "HSE06": 12.22}, "static_permittivity_11": {"r²SCAN+rVV10": 9.25, "r²SCAN": 9.29, "PBEsol": 9.8, "LDA": 9.61, "HSE06": 9.09}, "optical_permittivity_33": {"r²SCAN+rVV10": 5.09, "r²SCAN": 5.07, "PBEsol": 5.58, "LDA": 5.52, "HSE06": 4.87}, "optical_permittivity_11": {"r²SCAN+rVV10": 4.9, "r²SCAN": 4.88, "PBEsol": 5.32, "LDA": 5.27, "HSE06": 4.68}, "e33_C_per_m2": {"r²SCAN+rVV10": 2.26, "r²SCAN": 2.19, "PBEsol": 2.39, "LDA": 2.52, "HSE06": 2.28}, "e31_C_per_m2": {"r²SCAN+rVV10": -0.72, "r²SCAN": -0.69, "PBEsol": -0.74, "LDA": -0.78, "HSE06": -0.71}, "e15_C_per_m2": {"r²SCAN+rVV10": -0.28, "r²SCAN": -0.26, "PBEsol": -0.28, "LDA": -0.3, "HSE06": -0.27}, "d33_pm_per_V": {"r²SCAN+rVV10": 16.0, "r²SCAN": 15.1, "PBEsol": 20.1, "LDA": 21.2, "HSE06": 16.3}, "d31_pm_per_V": {"r²SCAN+rVV10": -6.0, "r²SCAN": -5.7, "PBEsol": -7.5, "LDA": -7.9, "HSE06": -6.1}, "d15_pm_per_V": {"r²SCAN+rVV10": -2.7, "r²SCAN": -2.6, "PBEsol": -3.0, "LDA": -3.0, "HSE06": -2.6}, "d33f_pm_per_V": {"r²SCAN+rVV10": 9.48, "r²SCAN": 9.09, "PBEsol": 11.17, "LDA": 11.45, "HSE06": 9.66}, "e31f_C_per_m2": {"r²SCAN+rVV10": -1.95, "r²SCAN": -1.85, "PBEsol": -2.18, "LDA": -2.35, "HSE06": -1.97}, "thickness_coupling_kt2_percent": {"r²SCAN+rVV10": 16.4, "r²SCAN": 15.4, "PBEsol": 18.6, "LDA": 20.1, "HSE06": 16.9}, "C33_GPa": {"r²SCAN+rVV10": 239, "r²SCAN": 241, "PBEsol": 214, "LDA": 220, "HSE06": 236}, "C11_GPa": {"r²SCAN+rVV10": 318, "r²SCAN": 317, "PBEsol": 300, "LDA": 314, "HSE06": 319}, "C12_GPa": {"r²SCAN+rVV10": 148, "r²SCAN": 144, "PBEsol": 145, "LDA": 154, "HSE06": 146}, "C13_GPa": {"r²SCAN+rVV10": 130, "r²SCAN": 127, "PBEsol": 128, "LDA": 137, "HSE06": 130}, "C44_GPa": {"r²SCAN+rVV10": 102, "r²SCAN": 102, "PBEsol": 96, "LDA": 100, "HSE06": 104}, "sound_speed_along_c_km_per_s": {"r²SCAN+rVV10": 8.73, "r²SCAN": 8.73, "PBEsol": 8.39, "LDA": 8.47, "HSE06": 8.71}, "gap_eV": {"r²SCAN+rVV10": 3.86, "r²SCAN": 3.89, "PBEsol": 3.38, "LDA": 3.35, "HSE06": 4.77}, "lattice_constants_A": {"r²SCAN+rVV10": [3.245, 5.017], "r²SCAN": [3.248, 5.031], "PBEsol": [3.251, 5.006], "LDA": [3.227, 4.955], "HSE06": [3.248, 5.016]}, "what_explains_them_in_r²SCAN+rVV10": {"c_over_a": 1.546, "mean_u": 0.3922, "least_and_most_buckling_of_a_column_A": [0.3, 0.64], "volume_per_cation_site_A3": 22.88, "density_g_per_cm3": 3.749, "by_element": {"Al": {"coordination": 4.0, "bond_A": 1.904, "bader_charge_e": 2.49, "born_charge_11_33_e": [2.62, 2.72], "shift_against_N_pm_per_MV_per_cm": 0.25, "shift_against_N_pm_per_percent_of_strain": 0.99}, "Sc": {"coordination": 4.0, "bond_A": 2.078, "bader_charge_e": 1.88, "born_charge_11_33_e": [3.0, 3.27], "shift_against_N_pm_per_MV_per_cm": 0.45, "shift_against_N_pm_per_percent_of_strain": 2.22}, "Lu": {"coordination": 4.0, "bond_A": 2.149, "bader_charge_e": 1.93, "born_charge_11_33_e": [2.91, 3.13], "shift_against_N_pm_per_MV_per_cm": 0.36, "shift_against_N_pm_per_percent_of_strain": 2.12}, "N": {"coordination": 3.8, "bond_A": 1.938, "bader_charge_e": -2.32, "born_charge_11_33_e": [-2.73, -2.88]}}, "largest_shear_stress_that_the_held_shape_leaves_GPa": 0.4, "effective_polar_frequency_11_33_per_cm": [615, 504], "ions'_part_of_the_permittivity_33": {"linear": 7.21, "between fields of ±1 MV/cm": 7.2}, "with_the_ions_clamped": {"e33_C_per_m2": -0.5, "C33_GPa": 378}, "ions'_part_of_e33_C_per_m2": {"linear": 2.76, "between strains of ±0.5%": 2.77}}}}, "changes": {"from": "AlN with Sc on 25% of the cation sites, stress-free", "the wurtzite phase's static permittivity along c": {"r²SCAN+rVV10": 0.34, "r²SCAN": 0.35, "PBEsol": 0.38, "LDA": 0.38, "HSE06": 0.36, "methods_agree_on_the_sign": "yes"}, "the wurtzite phase's e33, in C/m²": {"r²SCAN+rVV10": 0.01, "r²SCAN": 0.02, "PBEsol": 0.03, "LDA": 0.03, "HSE06": 0.01, "methods_agree_on_the_sign": "too close to tell"}, "the wurtzite phase's d33 with its plane clamped, in pm/V": {"r²SCAN+rVV10": 0.42, "r²SCAN": 0.43, "PBEsol": 0.62, "LDA": 0.61, "HSE06": 0.46, "methods_agree_on_the_sign": "yes"}, "the wurtzite phase's thickness coupling kt², in %": {"r²SCAN+rVV10": 0.3, "r²SCAN": 0.4, "PBEsol": 0.6, "LDA": 0.6, "HSE06": 0.3, "methods_agree_on_the_sign": "yes"}, "the wurtzite phase's C33, in GPa": {"r²SCAN+rVV10": -9, "r²SCAN": -10, "PBEsol": -10, "LDA": -10, "HSE06": -10, "methods_agree_on_the_sign": "yes"}}, "r²SCAN+rVV10_structure_of_the_wurtzite_phase": {"cell_A": [[9.735, 0.0, 0.0], [0.0, 11.241, 0.0], [0.0, 0.0, 10.034]], "fractional_positions": {"Al": "0.9986 0.0043 0.0012; 0.1617 0.2509 0.0017; 0.0006 0.1620 0.2512; 0.1634 0.4062 0.2495; 0.9947 0.0001 0.5019; 0.1528 0.2533 0.5019; 0.9961 0.1619 0.7520; 0.1620 0.4159 0.7542; 0.9998 0.4946 0.0009; 0.1603 0.9235 0.2560; 0.9994 0.5002 0.5073; 0.1582 0.7546 0.5136; 0.9941 0.6677 0.7513; 0.1615 0.9227 0.7486; 0.3315 0.1743 0.2631; 0.5024 0.4102 0.2562; 0.5103 0.2492 0.4999; 0.3328 0.4955 0.0083; 0.5018 0.7491 0.9967; 0.5064 0.9227 0.2573; 0.5099 0.7532 0.5061; 0.5022 0.9146 0.7468; 0.8359 0.2454 0.0053; 0.6670 0.1612 0.2577; 0.6731 0.9971 0.5047; 0.8344 0.2415 0.5010; 0.6742 0.1572 0.7469; 0.6650 0.5031 0.0041; 0.8340 0.7518 0.9956; 0.8335 0.9242 0.2540; 0.6710 0.5047 0.5025; 0.8331 0.7518 0.5084; 0.6714 0.6749 0.7543; 0.8402 0.9160 0.7487", "Sc": "0.1628 0.7542 0.9806; 0.3307 0.0023 0.0068; 0.5040 0.2525 0.0008; 0.3329 0.9966 0.4830; 0.3283 0.1674 0.7338; 0.5012 0.4175 0.7437; 0.3352 0.6740 0.2438; 0.3282 0.4951 0.4846; 0.3364 0.6655 0.7394; 0.6727 0.9942 0.9932; 0.8326 0.4087 0.2462; 0.6650 0.6743 0.2428", "Lu": "0.0021 0.6711 0.2474; 0.8346 0.4111 0.7449", "N": "0.9994 0.0023 0.1928; 0.1651 0.2441 0.1942; 0.9986 0.1622 0.4404; 0.1453 0.4100 0.4365; 0.0002 0.0014 0.6906; 0.1433 0.2571 0.6906; 0.9984 0.1687 0.9443; 0.1661 0.4155 0.9459; 0.0118 0.4889 0.1863; 0.1734 0.7719 0.1849; 0.9981 0.6663 0.4634; 0.1466 0.9105 0.4437; 0.0151 0.5098 0.6950; 0.1526 0.7587 0.7077; 0.9844 0.6553 0.9441; 0.1558 0.9319 0.9351; 0.3333 0.0069 0.2276; 0.5017 0.2455 0.2108; 0.3299 0.1856 0.4566; 0.5180 0.4120 0.4470; 0.3331 0.9862 0.6928; 0.5184 0.2406 0.6893; 0.3229 0.1755 0.9422; 0.5004 0.4286 0.9506; 0.3323 0.4842 0.2057; 0.4989 0.7703 0.1840; 0.3323 0.6836 0.4624; 0.5192 0.9112 0.4444; 0.3193 0.4887 0.6883; 0.5160 0.7562 0.6930; 0.3439 0.6570 0.9545; 0.4965 0.9062 0.9343; 0.6670 0.0024 0.2021; 0.8324 0.2312 0.1944; 0.6697 0.1609 0.4462; 0.8340 0.4137 0.4646; 0.6704 0.9940 0.6978; 0.8345 0.2263 0.6859; 0.6806 0.1693 0.9350; 0.8305 0.4128 0.9662; 0.6537 0.4963 0.1919; 0.8302 0.7706 0.1821; 0.6713 0.6683 0.4501; 0.8345 0.9157 0.4461; 0.6640 0.5200 0.6896; 0.8345 0.7532 0.6976; 0.6690 0.6684 0.9484; 0.8511 0.9107 0.9360"}}, "run_times": ["one phase's search with PET-MAD, and its r²SCAN+rVV10 relaxations in our DFT code, 2 runs (96 atoms): 164 to 215 s each on 8 vCPUs (AMD EPYC).", "r²SCAN+rVV10 relaxations and responses to fields and strains, for 1 phase, in our DFT code (96 atoms): 943 s on 16 vCPUs (AMD EPYC).", "the phases relaxed again in r²SCAN, in our DFT code, with steps from PET-MAD (96 atoms): 63 s on 8 vCPUs (AMD EPYC).", "r²SCAN relaxations and responses to fields and strains, for 1 phase, in our DFT code (96 atoms): 594 s on 16 vCPUs (AMD EPYC).", "the phases relaxed again in PBEsol, in our DFT code, with steps from PET-MAD (96 atoms): 45 s on 8 vCPUs (AMD EPYC).", "PBEsol relaxations and responses to fields and strains, for 1 phase, in our DFT code (96 atoms): 440 s on 16 vCPUs (Intel Xeon).", "the phases relaxed again in LDA, in our DFT code, with steps from PET-MAD (96 atoms): 56 s on 8 vCPUs (AMD EPYC).", "LDA relaxations and responses to fields and strains, for 1 phase, in our DFT code (96 atoms): 525 s on 16 vCPUs (AMD EPYC).", "HSE06 relaxations and responses to fields and strains, for 1 phase, in our DFT code (96 atoms): 147 s on one H200."]}